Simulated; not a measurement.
{"formula": "Zr2NiSi3", "space_group": "Fmmm", "property": "optical response and colour of a metal", "method": {"name": "r²SCAN", "program": "dft", "known_error": "In our tests on 21 metals, its reflectance near 633 nm missed the measured one by 4 percentage points in the median, but by 19 to 28 in copper, TiN and AuAl₂, and in an earlier test by 38 in VN."}, "notes": ["The spectrum is that of independent particles, without local fields or spin–orbit coupling. The free electrons' damping isn't calculated, but taken as 0.1 eV. The transitions between bands are smeared by 0.1 eV, and their lifetimes, which would smooth peaks and dips, are left out.", "A reflectance is a flat surface's at normal incidence, and the colour is that of its mirror reflection in daylight. They and ε are means over polarisations. The film is free-standing and has that mean ε, and the sunlight is AM1.5G. The sphere is far smaller than the wavelength, and a value for a range is a mean over photon energy.", "The lowest plasmon is taken as the first energy at which ε₁ rises through zero with an ε₂ under 2, or under 5 if that zero is sharp. The strongest peak of energy loss can lie far higher. Over 8 eV ε₁ often grazes zero, so the plasmon can be many eV wide, and another zero could have counted. Its energy hasn't been tested against measurement."], "structure": {"cell": {"a": 7.399, "b": 7.7, "c": 13.339}, "sites": [["Zr", "8f", 0.25, 0.25, 0.25], ["Zr", "8g", 0.2396, 0, 0], ["Ni", "8i", 0, 0, 0.334], ["Si", "8i", 0, 0, 0.173], ["Si", "16m", 0, 0.241, 0.4137]], "relaxed_in": "r²SCAN", "starting_structure": "a calculated one from the Alexandria database"}, "values": {"unscreened_plasma_energy_of_free_electrons_eV": 2.4, "least_unscreened_plasma_energy_over_polarisations_eV": 2.13, "polarisation_of_plasmon_and_onset": "along a", "lowest_plasmon_eV": 18.49, "interband_onset_eV": null, "reflectance_percent": {"450 nm": 50, "550 nm": 50, "633 nm": 51, "650 nm": 51}, "permittivity_at_633_nm": {"ε1": 8.1, "ε2": 22}, "interband_ε2": {"0.5 eV": 59, "0.75 eV": 42, "1 eV": 36, "1.25 eV": 28, "1.5 eV": 22, "2 eV": 22, "3 eV": 18, "5 eV": 13}, "colour_CIELAB": {"L*": 76, "a*": 1, "b*": 1, "C*": 1}, "sunlight_absorbed_by_an_opaque_piece_percent": 46, "daylight_through_a_10_nm_film_percent": 21, "width_of_hyperbolic_range_eV": 0.0, "absorption_of_a_small_sphere_in_water_um2_per_um3": {"400 to 700 nm": 11, "700 to 1350 nm": 5.0}, "mean_interband_ε2_from_800_to_2500_nm": 36}, "ground_state": {"method": "r²SCAN", "program": "dft", "energy_above_hull_meV_per_atom": 44, "magnetic_order": "none"}, "notes_on_the_results": {"notes": ["The free electrons' plasma energy is 2.40 eV (2.5 along a, 2.5 along b and 2.1 along c). The plasmon is given for light polarised along a, where the crystal conducts best. That polarisation's ε₁ first rises through zero at 0.53 eV, but with an ε₂ of 51 that is too damped to count as a plasmon. The lowest zero that is sharp, or has little loss, is the plasmon at 18.49 eV.", "For light polarised along a, the ε₂ of the transitions between bands is already over 1 at 0.3 eV, the lowest energy that is looked at, so no onset is given. A clear window, in which it stays under 1 just above the plasmon, is looked for only where the plasmon lies under 5 eV.", "The absorption of a small sphere of it in water has no strong, clear peak between 0.5 and 5 eV, but rises to 41 μm² per μm³ by 5 eV. The sphere's plasmon needs ε₁ near −3.5 and a small ε₂.", "From 3.06 eV to 4.71 eV, ε₁ is negative for one polarisation and positive for another, and that is the widest of several such stretches. But to count as hyperbolic it has to be larger in size than ε₂ in both, and no such range is 0.05 eV wide. Within that stretch it comes nearest at 3.40 eV, where ε is −1.5 + 16i along a, 1.2 + 17i along b and 5.0 + 15i along c."]}, "run_times": {"this_property": ["r²SCAN single point with independent-particle optics (12 atoms, 360 k-points, 143 bands, k·p interpolation between the k-points): 3.4 min on 4 vCPUs (AMD EPYC)."]}}